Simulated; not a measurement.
{"formula": "YMgInS4", "space_group": "Imma", "property": "orbital make-up of the electronic states", "method": {"name": "r²SCAN, with Löwdin's projections of the states", "program": "our DFT code", "known_error": "In our tests on 61 crystals, our DFT code and VASP agreed within 0.05 eV on a centre and 1 point on a share nine times in ten, but another choice of orbitals often changes a share by 10 to 60% of itself, and typically moves a centre by 0.1 eV, or by 0.3 for an early metal's d and 0.7 for a metal's p."}, "notes": ["Our DFT code projects the states on free atoms' orbitals, made orthogonal by Löwdin's method, and our own script averages over energy, so counts and shares are approximate.", "A shell's centre is the mean energy of the middle 80% of its filled states, over all its element's atoms, and its marks are the means around their 10% and 90% points. Its count includes its share of the bonds, so a formally empty shell has one too.", "Energies are from the valence-band top, and states are counted down to −17 eV. A shell may have gaps between its marks, so its centre is a mean and needn't be a level. Weight in a distant band can pull a mark far out, and the centre too.", "The shares of the highest filled and the lowest empty state are means over any states that are degenerate with them. Those within 0.3 eV can differ, since a flatter band nearby can outweigh that state.", "The rest of the states lies in shells that aren't named, such as most elements' outer s, or in no orbital, as between the atoms. Most metals' empty p shells aren't projected on, so their neighbours' counts and shares take in part of that weight.", "The d shell of Y is wide enough to take in part of the neighbours' states, so its weight in the filled states can be too high.", "These states are calculated without spin–orbit coupling, which would split In 5p.", "The remaining notes are on the crystal's structure and ground state.", "The gap in r²SCAN is typically 20 to 30% too narrow, by our tests."], "structure": {"cell": {"a": 7.718, "b": 7.772, "c": 10.917}, "sites": [["Y", "4a", 0, 0, 0], ["Mg", "4c", 0.25, 0.25, 0.25], ["In", "4e", 0, 0.25, 0.6317], ["S", "8h", 0, 0.0213, 0.2485], ["S", "8i", 0.2446, 0.25, 0.0089]], "relaxed_in": "r²SCAN", "starting_structure": "a calculated one from the Alexandria database"}, "values": {"filled_shells": {"Y 4d": {"electrons_per_atom": 1.7, "centre_eV": null, "lower_mark_eV": null, "upper_mark_eV": -1.0}, "In 5s": {"electrons_per_atom": 0.9, "centre_eV": -6.24, "lower_mark_eV": -12.1, "upper_mark_eV": -3.9}, "In 5p": {"electrons_per_atom": 1.4, "centre_eV": null, "lower_mark_eV": null, "upper_mark_eV": -1.7}, "S 3p": {"electrons_per_atom": 4.9, "centre_eV": -1.77, "lower_mark_eV": -3.8, "upper_mark_eV": -0.5}}, "shares_within_0.3_eV_of_the_valence_band_top_percent": {"S 3p": 96, "Y 4d": 1, "the rest": 2}, "shares_within_0.3_eV_of_the_conduction_band_bottom_percent": {"Y 4d": 36, "In 5s": 36, "S 3p": 12, "In 5p": 1, "the rest": 15}, "shares_of_the_highest_filled_state_percent": {"S 3p": 98, "the rest": 2}, "shares_of_the_lowest_empty_state_percent": {"In 5s": 39, "Y 4d": 36, "S 3p": 7, "the rest": 17}}, "ground_state": {"method": "r²SCAN", "program": "our DFT code", "energy_above_hull_meV_per_atom": 28, "magnetic_order": "none"}, "notes_on_the_results": {"notes": ["Part of Y 4d lies far down, among the s bands, which pull its lower mark down to −11.6 eV, and can pull its centre too, which comes out at −3.32 eV, so neither is given as a value.", "Part of In 5p lies far down, among the s bands, which pull its lower mark down to −11.7 eV, and can pull its centre too, which comes out at −5.46 eV, so neither is given as a value."]}, "run_times": {"this_property": ["Our DFT code, r²SCAN single point with density of states (14 atoms, 4×4×4 k-mesh, 9×9×9 k-mesh for the density of states): 20 s on 16 vCPUs (AMD EPYC)."]}}